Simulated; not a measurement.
{"formula": "Sr5Pd2Ga", "space_group": "I4/mcm", "property": "electric field gradients and quadrupole couplings", "method": {"name": "r²SCAN", "program": "our DFT code", "known_error": "In our tests on 74 crystals, 83 quadrupole couplings of various elements lay typically 10% from the measured ones, and within 25% four times in five, though small ones can be far off."}, "notes": ["The gradients are for atoms at rest. Vzz is the tensor's principal value of largest size. A coupling is the size of eQVzz/h, for the isotope's tabulated quadrupole moment Q (Stone, IAEA, INDC(NDS)-0833, 2021). A site's number counts its element's sites in the structure's order.", "The gradient at Pd is what is left of large parts that cancel. In our repeats of gradients over 0.3 × 10²¹ V/m² that passed our other checks, our DFT code's and VASP's sizes differed by over a quarter at 3 of 36 sites of Pd and 12 of 55 of Pt."], "caution": "Some of these results are doubtful; see the notes after them.", "structure": {"cell": {"a": 8.258, "c": 15.275}, "sites": [["Sr", "4c", 0, 0, 0], ["Sr", "16l", 0.1721, 0.6721, 0.1389], ["Pd", "8h", 0.3809, 0.8809, 0], ["Ga", "4a", 0, 0, 0.25]], "relaxed_in": "r²SCAN", "starting_structure": "a guess, made by putting other elements into another crystal's structure, and relaxing or resizing it with learned potentials"}, "values": {"sites": {"Sr1": {"Vzz_1e21_V_per_m2": 2.93, "asymmetry": 0.0, "isotope": "87Sr", "quadrupole_coupling_size_MHz": 21.6, "highest_NQR_line_MHz": 3.6}, "Sr2": {"Vzz_1e21_V_per_m2": 1.56, "asymmetry": 0.71, "isotope": "87Sr", "quadrupole_coupling_size_MHz": 11.5, "highest_NQR_line_MHz": 1.84}, "Pd": {"Vzz_1e21_V_per_m2": -7.05, "asymmetry": 0.1, "isotope": "105Pd", "quadrupole_coupling_size_MHz": 112, "highest_NQR_line_MHz": 33.7}, "Ga": {"Vzz_1e21_V_per_m2": -0.08, "asymmetry": 0.0, "Vzz_axis": "along c (towards a neighbouring Sr)", "isotope": "69Ga", "quadrupole_coupling_size_MHz": 0.351, "highest_NQR_line_MHz": 0.175}}}, "ground_state": {"method": "r²SCAN", "program": "our DFT code", "energy_above_hull_meV_per_atom": 0, "magnetic_order": "none"}, "notes_on_the_results": {"notes": ["At Ga, a coarser mesh of k-points changes the gradient by 25%.", "By Löwdin's projections, Ga's p orbital along the axis of Vzz holds 0.86 electrons, and the two across it 0.86 each on average. These counts move charge from anions to cations, so they compare only between sites with like neighbours, and to about 0.03 electron. In our tests an imbalance of under 0.2 electron followed the gradient poorly.", "At Sr1, Sr2 and Pd, a coarser mesh of k-points may change the gradient by up to a quarter, or by 0.04 × 10²¹ V/m² where it is small."]}, "run_times": {"this_property": ["Our DFT code, r²SCAN single point with electric field gradients, 2 runs (16 atoms): 13 s (200 k-points) and 18 s (432 k-points) on 16 vCPUs (AMD EPYC).", "Our DFT code, r²SCAN single point (16 atoms, 200 k-points): 16 s on 16 vCPUs (AMD EPYC).", "Together these used 13 vCPU-minutes."]}}